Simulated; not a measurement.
{"series": "Au through sheets with one chalcogen vacancy in the upper face", "what_changes": "the sheet", "about": "These values are gathered from the members' own records, and the series may have further members that aren't given here. A pair of members is compared in the methods that have both. The methods disagree on it if two put it in opposite orders, each by more than any stated margin, and it's otherwise too close to tell if one is within that margin. Signs are counted likewise. A percentage is null where the mean size is within the margin. Agreement between methods doesn't show that they're right.", "quantities": [{"quantity": "the barrier for one neutral atom to pass through, from where it lands on the upper face (0 where it falls into the opening; a low one can hide a deep trap, as it leaves out the energy to get away), in eV", "methods_and_checks": ["Plane-wave PAW DFT in our DFT code, on a neutral, free-standing sheet. r²SCAN+rVV10 (in TaS₂ and NbS₂, rev-vdW-DF2) relaxed the minima and paths, which the learned potential PET-MAD-S 1.6 proposed, and the other functionals are single points at its structures. The barriers are unchecked, as we found no measured one for a metal's passage through a known opening. Against related measurements, mostly on supported sheets or bulk crystals, r²SCAN+rVV10 missed two of our marks. Taking a top under the free atom's energy plus 0.3 eV as passable, it gave 4 of 5 reported outcomes (3 of them inferred with DFT's help), but not the only one that was blocked, Au at bilayer silica. For K on graphene it gave a binding 46% (0.46 eV) stronger, and a height just over 7% lower, than those on graphite, against marks of 25% and 7%. It met our marks on 6 bond lengths in graphene's holes (1.2% off on average; 4 are EXAFS fits of N-doped carbon powders) and on adatoms' sites and magnetism (5 of 6 right, but not Co's site). The search can miss a lower path or minimum. A second one, with other random starts and twice the effort, moved 5 of 58 random cases' barriers by over 0.1 eV: one down by 0.4 eV (53%), and four up by 8 to 14%. Another learned potential led DFT to a barrier over 0.1 eV lower in 2 of 27 (by 4 to 5%), and to such a deeper minimum in 1 of 28 (by 7% of its binding). Cells about twice as large moved 10 barriers by 0.05 eV on average (1.5% of their mean, but 45% of the smallest), and their binding energies by up to 7%, though the cases that depend most on the k-mesh weren't among them. In 4 cases VASP, on the same structures, differed by up to 0.02 eV in the barrier (at most 8%) and up to 0.13 eV in the binding energy (29% of that one)."], "members": [{"member": "monolayer 1H-MoSe₂", "r²SCAN+rVV10": 5.24, "HSE06+rVV10": 5.32, "rev-vdW-DF2": 5.13, "RPBE": 5.01}, {"member": "monolayer 1H-MoS₂", "r²SCAN+rVV10": 5.99, "HSE06+rVV10": 5.73, "rev-vdW-DF2": 5.91, "RPBE": 6.13}, {"member": "monolayer 1H-MoTe₂", "note": "On the way from below the atom meets a trap, out of which it has to climb about 3.3 eV in r²SCAN+rVV10, more than the barrier from that side.", "r²SCAN+rVV10": 3.4, "HSE06+rVV10": 2.84, "rev-vdW-DF2": 3.74, "RPBE": 3.66}, {"member": "monolayer 1H-NbS₂", "rev-vdW-DF2": 3.22, "r²SCAN+rVV10": 3.45, "RPBE": 3.09}, {"member": "monolayer 1H-TaS₂", "rev-vdW-DF2": 4.15, "r²SCAN+rVV10": 4.33, "RPBE": 4.29}, {"member": "monolayer 1H-WSe₂", "r²SCAN+rVV10": 5.67, "HSE06+rVV10": 5.89, "rev-vdW-DF2": 5.44, "RPBE": 5.35}, {"member": "monolayer 1H-WS₂", "r²SCAN+rVV10": 6.64, "HSE06+rVV10": 6.64, "rev-vdW-DF2": 6.59, "RPBE": 6.85}, {"member": "monolayer 1T-HfSe₂", "r²SCAN+rVV10": 3.88, "HSE06+rVV10": 3.79, "rev-vdW-DF2": 3.44, "RPBE": 3.25}, {"member": "monolayer 1T-HfS₂", "r²SCAN+rVV10": 4.05, "HSE06+rVV10": 4.02, "rev-vdW-DF2": 3.63, "RPBE": 3.48}, {"member": "monolayer 1T-PtSe₂", "note": "On the way from below the atom meets a trap, out of which it has to climb about 0.9 eV in r²SCAN+rVV10, more than the barrier from that side.", "r²SCAN+rVV10": 2.57, "HSE06+rVV10": 2.68, "rev-vdW-DF2": 2.37, "RPBE": 2.38}, {"member": "monolayer 1T-SnS₂", "r²SCAN+rVV10": 1.58, "HSE06+rVV10": 1.41, "rev-vdW-DF2": 1.61, "RPBE": 1.69}, {"member": "monolayer 1T-TiS₂", "r²SCAN+rVV10": 2.62, "HSE06+rVV10": 2.43, "rev-vdW-DF2": 2.57, "RPBE": 2.74}, {"member": "monolayer 1T-ZrS₂", "r²SCAN+rVV10": 2.78, "HSE06+rVV10": 2.71, "rev-vdW-DF2": 2.72, "RPBE": 2.91}, {"member": "monolayer GaSe", "note": "The highest hop stays outside the sheet, on one face, so the crossing itself is easier than the barrier.", "r²SCAN+rVV10": 3.01, "HSE06+rVV10": 2.76, "rev-vdW-DF2": 2.5, "RPBE": 2.35}, {"member": "monolayer InSe", "r²SCAN+rVV10": 2.25, "HSE06+rVV10": 2.15, "rev-vdW-DF2": 1.79, "RPBE": 1.64}], "agreement": {"margin": 0.1, "all methods": {"on_each_member's_sign": {"agree": 15, "disagree": 0}, "on_each_pair's_order": {"agree": 94, "disagree": 6, "too_close_to_tell": 5}}, "rev-vdW-DF2 against r²SCAN+rVV10": {"on_each_member's_sign": {"agree": 15, "disagree": 0}, "on_each_pair's_order": {"agree": 99, "disagree": 3, "too_close_to_tell": 3}, "mean_difference": -0.177, "mean_absolute_difference_as_percent_of_the_mean_size": 5.9, "mean_absolute_difference_in_changes_between_members_as_percent_of_their_mean_size": 14.5}, "RPBE against r²SCAN+rVV10": {"on_each_member's_sign": {"agree": 15, "disagree": 0}, "on_each_pair's_order": {"agree": 97, "disagree": 4, "too_close_to_tell": 4}, "mean_difference": -0.176, "mean_absolute_difference_as_percent_of_the_mean_size": 8.0, "mean_absolute_difference_in_changes_between_members_as_percent_of_their_mean_size": 22.5}, "HSE06+rVV10 against r²SCAN+rVV10": {"on_each_member's_sign": {"agree": 13, "disagree": 0}, "on_each_pair's_order": {"agree": 72, "disagree": 1, "too_close_to_tell": 5}, "mean_difference": -0.101, "mean_absolute_difference_as_percent_of_the_mean_size": 4.3, "mean_absolute_difference_in_changes_between_members_as_percent_of_their_mean_size": 12.0}}}, {"quantity": "the atom's binding energy in the deepest minimum that was found at the opening with the sheet's atoms in their places, from the free atom (positive where it binds), in eV", "methods_and_checks": ["Plane-wave PAW DFT in our DFT code, on a neutral, free-standing sheet. r²SCAN+rVV10 (in TaS₂ and NbS₂, rev-vdW-DF2) relaxed the minima and paths, which the learned potential PET-MAD-S 1.6 proposed, and the other functionals are single points at its structures. The barriers are unchecked, as we found no measured one for a metal's passage through a known opening. Against related measurements, mostly on supported sheets or bulk crystals, r²SCAN+rVV10 missed two of our marks. Taking a top under the free atom's energy plus 0.3 eV as passable, it gave 4 of 5 reported outcomes (3 of them inferred with DFT's help), but not the only one that was blocked, Au at bilayer silica. For K on graphene it gave a binding 46% (0.46 eV) stronger, and a height just over 7% lower, than those on graphite, against marks of 25% and 7%. It met our marks on 6 bond lengths in graphene's holes (1.2% off on average; 4 are EXAFS fits of N-doped carbon powders) and on adatoms' sites and magnetism (5 of 6 right, but not Co's site). The search can miss a lower path or minimum. A second one, with other random starts and twice the effort, moved 5 of 58 random cases' barriers by over 0.1 eV: one down by 0.4 eV (53%), and four up by 8 to 14%. Another learned potential led DFT to a barrier over 0.1 eV lower in 2 of 27 (by 4 to 5%), and to such a deeper minimum in 1 of 28 (by 7% of its binding). Cells about twice as large moved 10 barriers by 0.05 eV on average (1.5% of their mean, but 45% of the smallest), and their binding energies by up to 7%, though the cases that depend most on the k-mesh weren't among them. In 4 cases VASP, on the same structures, differed by up to 0.02 eV in the barrier (at most 8%) and up to 0.13 eV in the binding energy (29% of that one)."], "members": [{"member": "monolayer 1H-MoSe₂", "r²SCAN+rVV10": 3.46, "HSE06+rVV10": 3.47, "rev-vdW-DF2": 3.07, "RPBE": 2.05}, {"member": "monolayer 1H-MoS₂", "r²SCAN+rVV10": 3.23, "HSE06+rVV10": 3.24, "rev-vdW-DF2": 2.87, "RPBE": 1.85}, {"member": "monolayer 1H-MoTe₂", "r²SCAN+rVV10": 3.94, "HSE06+rVV10": 3.98, "rev-vdW-DF2": 3.54, "RPBE": 2.53}, {"member": "monolayer 1H-NbS₂", "rev-vdW-DF2": 3.52, "r²SCAN+rVV10": 3.86, "RPBE": 2.54}, {"member": "monolayer 1H-TaS₂", "rev-vdW-DF2": 3.64, "r²SCAN+rVV10": 3.89, "RPBE": 2.69}, {"member": "monolayer 1H-WSe₂", "r²SCAN+rVV10": 3.2, "HSE06+rVV10": 3.17, "rev-vdW-DF2": 2.82, "RPBE": 1.79}, {"member": "monolayer 1H-WS₂", "r²SCAN+rVV10": 2.97, "HSE06+rVV10": 2.93, "rev-vdW-DF2": 2.62, "RPBE": 1.58}, {"member": "monolayer 1T-HfSe₂", "r²SCAN+rVV10": 4.8, "HSE06+rVV10": 4.53, "rev-vdW-DF2": 4.31, "RPBE": 3.4}, {"member": "monolayer 1T-HfS₂", "r²SCAN+rVV10": 4.75, "HSE06+rVV10": 4.51, "rev-vdW-DF2": 4.27, "RPBE": 3.36}, {"member": "monolayer 1T-PtSe₂", "r²SCAN+rVV10": 3.63, "HSE06+rVV10": 3.46, "rev-vdW-DF2": 3.13, "RPBE": 2.12}, {"member": "monolayer 1T-SnS₂", "r²SCAN+rVV10": 3.31, "HSE06+rVV10": 2.86, "rev-vdW-DF2": 2.92, "RPBE": 2.03}, {"member": "monolayer 1T-TiS₂", "r²SCAN+rVV10": 3.43, "HSE06+rVV10": 3.0, "rev-vdW-DF2": 3.19, "RPBE": 2.17}, {"member": "monolayer 1T-ZrS₂", "r²SCAN+rVV10": 4.35, "HSE06+rVV10": 4.11, "rev-vdW-DF2": 3.93, "RPBE": 2.97}, {"member": "monolayer GaSe", "r²SCAN+rVV10": 3.72, "HSE06+rVV10": 3.35, "rev-vdW-DF2": 3.08, "RPBE": 2.16}, {"member": "monolayer InSe", "r²SCAN+rVV10": 3.26, "HSE06+rVV10": 2.97, "rev-vdW-DF2": 2.75, "RPBE": 1.87}], "agreement": {"margin": 0.1, "all methods": {"on_each_member's_sign": {"agree": 15, "disagree": 0}, "on_each_pair's_order": {"agree": 81, "disagree": 8, "too_close_to_tell": 16}}, "rev-vdW-DF2 against r²SCAN+rVV10": {"on_each_member's_sign": {"agree": 15, "disagree": 0}, "on_each_pair's_order": {"agree": 89, "disagree": 1, "too_close_to_tell": 15}, "mean_difference": -0.409, "mean_absolute_difference_as_percent_of_the_mean_size": 11.0, "mean_absolute_difference_in_changes_between_members_as_percent_of_their_mean_size": 18.5}, "RPBE against r²SCAN+rVV10": {"on_each_member's_sign": {"agree": 15, "disagree": 0}, "on_each_pair's_order": {"agree": 89, "disagree": 0, "too_close_to_tell": 16}, "mean_difference": -1.38, "mean_absolute_difference_as_percent_of_the_mean_size": 37.1, "mean_absolute_difference_in_changes_between_members_as_percent_of_their_mean_size": 15.5}, "HSE06+rVV10 against r²SCAN+rVV10": {"on_each_member's_sign": {"agree": 13, "disagree": 0}, "on_each_pair's_order": {"agree": 61, "disagree": 4, "too_close_to_tell": 13}, "mean_difference": -0.19, "mean_absolute_difference_as_percent_of_the_mean_size": 5.4, "mean_absolute_difference_in_changes_between_members_as_percent_of_their_mean_size": 30.3}}}]}